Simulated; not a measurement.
{"formula": "YNiSi", "space_group": "P-6m2", "property": "electric field gradients and quadrupole couplings", "method": {"name": "r²SCAN", "program": "our DFT code", "known_error": "In our tests on 74 crystals, 83 quadrupole couplings of various elements lay typically 10% from the measured ones, and within 25% four times in five, though small ones can be far off."}, "notes": ["The gradients are for atoms at rest. Vzz is the tensor's principal value of largest size. A coupling is the size of eQVzz/h, for the isotope's tabulated quadrupole moment Q (Stone, IAEA, INDC(NDS)-0833, 2021).", "The gradient at Ni is less sure than the known error says. In our repeats of gradients over 0.3 × 10²¹ V/m² that passed our other checks, our DFT code's and VASP's sizes differed by over a quarter at 17 of 48 sites of Ni and 12 of 44 of Ir, against 4% of all others."], "caution": "Some of these results are doubtful; see the notes after them.", "structure": {"cell": {"a": 3.934, "c": 4.07}, "sites": [["Y", "1a", 0, 0, 0], ["Ni", "1d", "1/3", "2/3", 0.5], ["Si", "1f", "2/3", "1/3", 0.5]], "relaxed_in": "r²SCAN", "starting_structure": "a calculated one from the Alexandria database"}, "values": {"sites": {"Y": {"Vzz_1e21_V_per_m2": -3.39, "asymmetry": 0.0}, "Ni": {"Vzz_1e21_V_per_m2": 1.96, "asymmetry": 0.0, "Vzz_axis": "along c", "isotope": "61Ni", "quadrupole_coupling_size_MHz": 7.66, "highest_NQR_line_MHz": 3.83}, "Si": {"Vzz_1e21_V_per_m2": 1.72, "asymmetry": 0.0}}}, "ground_state": {"method": "r²SCAN", "program": "our DFT code", "energy_above_hull_meV_per_atom": 27, "magnetic_order": "none"}, "notes_on_the_results": {"notes": ["By Löwdin's projections, Ni's d orbitals hold 8.88 electrons, and dxy + dx²−y² − (dxz + dyz)/2 − dz² is −0.12, with z along the axis of Vzz. These counts move charge from anions to cations, so they compare only between sites with like neighbours, and to about 0.03 electron. A positive imbalance makes Vzz more positive, but uneven p orbitals, which aren't counted, often outweigh it.", "At Y and Si, a coarser mesh of k-points may change the gradient by up to a quarter, or by 0.04 × 10²¹ V/m² where it is small.", "The remaining notes are on the crystal's structure and ground state.", "The crystal lies 27 meV per atom above another structure of this formula, one built by analogy with a form of CeNiSi, in space group I4_1md.", "Another structure of this formula, one from the Materials Project in space group Pnma, lies 19 meV per atom below the crystal."]}, "run_times": {"this_property": ["Our DFT code, r²SCAN single point with electric field gradients (3 atoms, 28×28×28 k-mesh): 23 s on 16 vCPUs (Intel Xeon).", "Our DFT code, r²SCAN single point with electric field gradients (3 atoms, 8,820 k-points): 43 s on 4 vCPUs (Intel Xeon).", "Our DFT code, r²SCAN single point (3 atoms, 4,624 k-points): 33 s on 4 vCPUs (Intel Xeon).", "Together these used 11 vCPU-minutes."]}}